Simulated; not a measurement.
{"formula": "Rb2UTe3O12", "space_group": "R-3m", "property": "altermagnetism and spin splitting", "method": {"name": "r²SCAN", "program": "dft", "known_error": "Its classing of a given order agreed with a second analysis for all 137 antiferromagnets in our tests, so it is as sure as the calculated order and structure."}, "notes": ["These values belong to the calculated collinear order, which may well not be the real one, and another order would have others.", "The values leave out spin–orbit coupling.", "The remaining notes are on the crystal's structure and ground state.", "A partly filled 5f shell has several states in r²SCAN, and a calculation can end in one that is up to 0.1 eV per atom above the lowest, with another gap and another ranking of the magnetic orders.", "The moments on uranium are the spins alone, without the orbital moment, which opposes the spin and is usually as large or larger. The real moments on uranium, and their order, may be quite different, or they may vanish.", "r²SCAN can give a metal moments that are too large, or that the real one lacks, and can choose the wrong order."], "caution": "The crystal's structure or ground state is in some doubt; see the notes after the results.", "values": {"is_altermagnet": false, "largest_spin_moment_within_a_sphere_μB": 0.94}, "structure": {"cell": {"a": 7.341, "c": 18.917}, "sites": [["Rb", "6c", 0, 0, 0.3844], ["U", "3a", 0, 0, 0], ["Te", "9d", 0.5, 0, 0.5], ["O", "18h", 0.1305, 0.8695, 0.1841], ["O", "18h", 0.1367, 0.8633, 0.9336]], "relaxed_in": "r²SCAN", "starting_structure": "a calculated one from the Alexandria database"}, "ground_state": {"method": "r²SCAN", "program": "dft", "energy_above_hull_meV_per_atom": 17, "magnetic_order": "antiferromagnetic", "kind_of_order_is_decided_in_this_method": false}, "notes_on_the_results": {"notes": ["In the calculated order, spins are opposed in 2/3 of the U–U pairs at 7.34 Å and in 1/3 at 7.60 Å. The real crystal's pattern can be another.", "It isn't an altermagnet, since a translation takes one spin's atoms to the other's, which makes the two spins' bands the same at every k-point. None of the orders that were searched is one.", "The remaining notes are on the crystal's structure and ground state.", "The magnetic order is undecided, since the lowest states are too close to rank with confidence.", "The ground state's Fermi level lies about 0.8 eV above a gap of about 1.8 eV, with 4 electrons between them for every 36 atoms. r²SCAN puts the filled 5f levels of uranium too high and the empty ones too low, which can close a gap. Such salts are usually insulators, so the real crystal may well have a gap."]}}